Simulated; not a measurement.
{"formula": "CeNi2Zn", "space_group": "P6_3/mmc", "property": "a calculation that gave no result", "of": {"calculation": "a calculation of field gradients", "settings": {"element": "Zn", "spin_orbit": false}}, "method": {"name": "a calculation of field gradients, for the crystal as relaxed in r²SCAN", "program": "dft"}, "notes": ["The remaining notes are on the crystal's structure and ground state.", "r²SCAN leaves the 4f electron of trivalent Ce at the Fermi level, which can make an insulator a metal. A partly filled 4f shell has several states in r²SCAN, and a calculation can end in one that is up to 0.1 eV per atom above the lowest.", "r²SCAN can give a metal moments that are too large, or that the real one lacks, and can choose the wrong order."], "caution": "The crystal's structure or ground state is in some doubt; see the notes after the results.", "structure": {"cell": {"a": 5.147, "c": 16.073}, "sites": [["Ce", "2c", "1/3", "2/3", 0.25], ["Ce", "4f", "1/3", "2/3", 0.0482], ["Ni", "12k", 0.168, 0.336, 0.6255], ["Zn", "2a", 0, 0, 0], ["Zn", "2b", 0, 0, 0.25], ["Zn", "2d", "1/3", "2/3", 0.75]], "relaxed_in": "r²SCAN", "starting_structure": "a measured one from the Crystallography Open Database"}, "ground_state": {"method": "r²SCAN", "program": "dft", "energy_above_hull_meV_per_atom": 46, "magnetic_order": "ferrimagnetic"}, "notes_on_the_results": {"notes": ["It was stopped before it finished.", "The remaining notes are on the crystal's structure and ground state.", "Relaxing the crystal in its magnetic order failed or led to another order, so its structure is not its own minimum.", "A distortion to a lower symmetry shifts atoms by up to 0.01 Å, which is averaged out in the structure that is given."]}, "run_times": {"this_calculation": ["r²SCAN single point with electric field gradients, with its SCF unconverged (48 atoms, 150 k-points, spin-polarised): 1.8 h on 16 vCPUs (AMD EPYC).", "r²SCAN single point with electric field gradients, unfinished (48 atoms, 150 k-points, spin-polarised): 5.0 h on 16 vCPUs (Intel Xeon).", "Together these used 109 vCPU-hours."]}}